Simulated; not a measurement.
{"formula": "NiBi", "space_group": "P6_3/mmc", "property": "plasma frequency and Fermi velocity", "method": {"name": "r²SCAN", "program": "The DFT code and BoltzTraP2 26.3.1", "known_error": "In our tests on 28 metals, its plasma frequencies missed the measured ones by 13% in the median and were mostly too high, most of all in the magnets Fe and FeSn, at 1.7 and 2.6 times the measured."}, "notes": ["BoltzTraP2 interpolated the bands from 210 irreducible k-points. The sums over the Fermi surface are at 300 K, without spin–orbit coupling. The plasma frequency is Drude's, unscreened. All electrons are taken to have one mean free path λ, which isn't calculated. Correlations that make electrons heavier are left out."], "values": {"plasma_frequency_eV": 6.39, "rms_fermi_velocity_1e5_m_per_s": 6.91, "resistivity_times_mean_free_path_1e-16_ohm_m2": 9.22, "lowest_plasma_frequency_eV": 5.68, "highest_plasma_frequency_eV": 6.72, "resistivity_times_mean_free_path_along_best_axis_1e-16_ohm_m2": 8.39, "resistivity_times_mean_free_path_along_worst_axis_1e-16_ohm_m2": 11.5}, "structure": {"cell": {"a": 4.116, "c": 5.242}, "sites": [["Ni", "2a", 0, 0, 0], ["Bi", "2c", "1/3", "2/3", 0.25]], "relaxed_in": "r²SCAN", "starting_structure": "a calculated one from the Materials Project"}, "ground_state": {"method": "r²SCAN", "program": "dft", "energy_above_hull_meV_per_atom": 24, "magnetic_order": "none"}, "notes_on_the_results": {"notes": ["The plasma frequency is 6.72 eV in the ab plane and 5.68 along c, with a root mean square of 6.39.", "The resistivity times λ is 8.39 × 10⁻¹⁶ Ω m² in the ab plane and 11.5 along c, with a harmonic mean of 9.22."]}, "run_times": {"this_property": ["r²SCAN single point with band energies, 3 runs (4 atoms, 800 k-points): from 5 s (bands at 80 k-points) to 15 s (bands at 210 k-points) on 4 vCPUs, summing to 29 s.", "BoltzTraP2, band interpolation and Boltzmann transport, 2 runs (4 atoms, 5 bands): 11 s (210 irreducible k-points) and 14 s (80 irreducible k-points) on 4 vCPUs (AMD EPYC).", "Together these used 3.6 vCPU-minutes."]}}